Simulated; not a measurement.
{"film": "Ru", "face": "Ru(0001)", "precursor": "Ru(chd)(CO)3", "co_reactants": ["O2", "CH3OH"], "abbreviations": {"chd": "1,3-cyclohexadiene, C6H8", "C6H6": "benzene, C6H6"}, "about": "A calculated cycle of thermal atomic layer deposition (ALD), in growth on one face of the film itself, so it says nothing of nucleation on another material. Its values are calculated, and use a measurement only where they say so. The precursor and the process may never have been tried, and volatility wasn't calculated. * marks an adsorbed species, (g) a gas and (s) a solid. Formulas show which atoms are joined, and no multiple bonds.", "caveat": "In rev-vdW-DF2's tests of this slab with Cl, CO and an adatom, a finer k-mesh than the energies' moved an energy of adsorption by up to 0.01 eV (0.5%), a wider cell (where the site was the same) by 0.01 eV (0.6%), and more held layers by 0.07 eV (3.3%), where the percentages are of those energies' mean size.", "series": ["Thermal ALD on Ru(0001) with O2 and then CH3OH, in which the metal's precursor changes", "Thermal ALD on Ru(0001) from Ru(chd)(CO)3, in which the co-reactant changes", "Thermal ALD from Ru(chd)(CO)3 and O2 and then CH3OH, in which the film or its face changes"], "conditions": "Ru(chd)(CO)3 at 10 Pa for 2 s, then O2 at 100 Pa for 10 s, then CH3OH at 100 Pa for 10 s, each followed by 5 s in vacuum.", "method": {"slab": "The slab was cut from the crystal at rev-vdW-DF2's lattice (a = 2.711, c = 4.276 Å), and is 6.4 Å thick, with its lowest 50% of atoms held.", "dft": "Plane-wave PAW DFT in our DFT code. Each adsorbed fragment and each step was calculated alone on a slab about 11 to 14 Å wide. Learned potentials proposed poses and paths, and rev-vdW-DF2 gave the structures and the adsorbates' harmonic vibrations. r²SCAN+rVV10, optB88-vdW and RPBE are single points on those. optB88-vdW is close kin to rev-vdW-DF2, so their agreement shows little. RPBE has no dispersion, and can leave a molecule unbound on those structures, which acts as a false barrier to its landing, so its kinetics means little for bulky precursors.", "network": "The steps were listed by rule: the loss of each ligand, the scissions of small fragments, chosen transfers of H and of ligands, and the ways to volatile products. A step outside that list may be faster. A metal complex or silane that any of our cycles doses is taken only in the pose in which it lands, even where a step makes it on the face. Some have a form that is lower by 0.2 to about 2 eV, so such a step can be far too slow. A larger ligand breaks down only by the one or two routes that a rough search with the learned potential PET-MAD found easiest, and takes H in one order. That choice matters: for one Ru precursor, adding other cycles' carbon fragments cut the growth 7 to 600 times, and the precursor's own deposition thousands of times.", "rates": "Harmonic transition-state theory, on the adsorbates' own modes less a saddle's lowest, with those under 50 cm⁻¹ raised to that, and ideal gases with their full entropy. There's no tunnelling, and equivalent paths count once. Diffusion and a molecule's landing in its adsorbed state are assumed to have no barrier. An atom joins or leaves a solid, with no barrier, as a bare adatom. On a flat face a lone one usually lies well above the solid, so the last ligand may leave more easily at a real step or island. A metal atom can also do so with one of the face's O, as at a kink, and in a further run with one halogen. Either can give etching, which may or may not be real. Where DFT's layers of a compound film's own elements, or of Al or Zn, gather into islands, atoms also pass straight between those and the solids, which can speed etching as well as growth, though a step's values are a lone adatom's. Other atoms first have to leave theirs.", "simulation": "Our own mean-field rate equations, with 15 sites a nm² and nothing fitted to measurements, ran from the clean face for up to 100 cycles. Residues can go on building up for thousands, so even a growth that isn't marked as still changing may later fall, or stop. By-products never return, one with a metal, Si or B but no C or H leaves no faster than its vapour pressure in that functional allows (where it isn't also a reactant, and the calculated solids and 100 Pa of O2 can make it up; RPBE's is often many powers of ten above the others', and can give false etching), and the face keeps its structure. In a cycle, residues stay on top and block the face, and a solid that their chemical potentials favour is only noted. The precursor was also run by itself, on the steps that all its cycles on this face share, and once more with its metal's carbides, nitrides, oxides and phosphides free to grow and one atomic layer of the film within reach. Any carbon of its own can also become graphite, with no barrier, in a third such run, and in no other. In those three its own O, and its N except on a nitride, are crowded as its other fragments are. No other solid has a surface of its own, so the model can miss the growth of an oxide that ends a real window. The cycles ended sooner only where they repeated exactly, or were very slow to integrate. Any others are marked as still changing if their deposit varied by over 5% plus 0.005 atoms a nm² in the last 30, unless they swing. A swing's mean can depend on the time steps. Bare foreign adatoms that are under 1e-20 a site name no solid, unless the face also holds islands of them, or bare carbon chains.", "crowding": "A fragment's binding weakens as in DFT's layers of it, or of one with the same two or more atoms other than H, and steeply beyond the densest, which a small cell can make too sharp for a large ligand. Any other, and NH3, is raised by the layer's spreading pressure times its van der Waals footprint, and if it's volatile by at most its binding. Any attraction in DFT's layers is left out, unless single atoms gather into islands. A gas with a calculated vapour pressure counts as volatile above 1e-4 Pa, a sharp switch that can itself start or stop the growth. Only this cycle's own layers lend their curves, so another cycle on this face may crowd the same fragment differently. A molecule that may lie on top of the layer takes almost no room, so one that evaporates slowly can pile up past a layer. A metal complex's saddle is raised as its reactants are, and any other by the mean of its two sides. There are no hydrogen bonds between unlike species, so NH3 and H2O are hindered too much. In 5678 of our rev-vdW-DF2 calculations of a fragment or a saddle in a layer of another, made after this rule was chosen, the mean rise was 0.52 eV, and 0.80 eV by this rule, whose mean error was 0.50 eV (77% of the rises' mean size). 40% of those layers were of O, CO, Cl or F, and 75% on pure metals. A full layer can jam, since a step's products need their whole size in it, which can give a false lack of growth. Growth can be very sensitive to those sizes: making one residue 7% smaller cut one cycle's a hundredfold, and giving fragments that differ only in H their own sizes, in place of one, moved some onsets by over 200 K, in several functionals alike. The model also assumes that H crowds only H, that bare metal atoms crowd only each other, that a co-reactant's own O, N, halogen, Si, B, Al or Zn species crowd only each other (but for O beside a halide or oxide precursor), and that all the rest crowd each other. In DFT's layers those groups do crowd each other. The assumption stands in for a real layer's defects and for reactions on top of it, so the groups' amounts can add up to more than a real face holds. One further run has a single group. Where a layer was calculated in two cells, and its lone fragment binds more strongly in the wider one than in the narrower, that gain is left out, as is any smaller repulsion."}, "checks_against_measurements": ["This model missed our pass mark against published processes (70% of each outcome right, and temperatures within 50 K, better than guessing their median and 75% in order). So did an earlier version, whose cases guided its changes. It ran at its own doses, on flat faces, and is fitted to no case, but wasn't built blind to any. Growth counted, self-limited or not, at any temperature that the paper tried, unless one foreign solid stayed favoured. The figures are rev-vdW-DF2's. Its new cases are too few for a pass. Of 6 processes that grew the metal, it grew it in 3, but all of those are just old cases with one more dose. In 6 that grew an oxide or a nitride, it grew no metal, but nothing else either. For 7 precursors, its temperatures of decomposition were a mean 219 K from the published ones (42% of the absolute temperature; +162 K with its sign), or 120 K (23%; +40 K) if their carbon can become graphite, against 85 K for guessing their median. Many of the published ones are only upper bounds, and one is disputed. On the old cases, which are no test of the changes, it grew the metal in 19 of the 24 that did (RPBE in 4, and rev-vdW-DF2 in 2 if every adsorbate crowds every other), and wrongly in 3 of the 11 that didn't. It was off by 78 K (16%; +58 K) in 18 lowest reported temperatures of growth, against 47 K for guessing, and by 267 K (50%; +255 K) in 8 of decomposition, or 126 K (24%; +37 K) with graphite, against 86 K. Temperatures outside 50 to 650 °C count as those ends, and without graphite 9 of the 15 precursors didn't decompose below 650 °C. Most of the processes that grew the metal burn the ligands of Ru, Rh or Ir, and none confirms the model's growth from a chloride, or of a silicide or an aluminide.", "Against the tabulated enthalpies of 26 whole reactions of 12 precursors (halides, carbonyls and RuO₄), for each molecule of precursor, the mean absolute error was 1.57 eV (47% of the mean size) in rev-vdW-DF2, 1.59 (47%) in r²SCAN+rVV10, 1.94 (57%) in optB88-vdW and 1.76 (52%) in RPBE. Every one was too far uphill in every method, so the methods' spread doesn't show this error. VASP repeated three of them in all but RPBE, and was a further 0.05 to 0.36 eV uphill (2% to 13% of the error). In rev-vdW-DF2, 93 differences between them of over 0.3 eV (5.1 on average) were 15% off, and 95% had the right sign. So rev-vdW-DF2 missed our pass mark (0.5 eV and 15%). For 3 that burn two precursors' ligands, the mean absolute error was 5.53 eV (8.9% of the mean size) in rev-vdW-DF2, 4.46 (7.1%) in r²SCAN+rVV10, 5.67 (9.1%) in optB88-vdW and 4.88 (7.8%) in RPBE. So rev-vdW-DF2 missed our pass mark (the same).", "Against 15 barriers of small molecules on Ru, Rh, Ir and NiAl, derived from measurements (three are those of functionals that match molecular beams, one of them RPBE), the mean absolute error was 0.41 eV (46% of the mean size) in rev-vdW-DF2, 0.50 (55%) in r²SCAN+rVV10, 0.35 (39%) in optB88-vdW and 0.16 (18%) in RPBE. On average rev-vdW-DF2 put the 7 from the gas 0.56 eV (77%) too low, the 5 splittings on the surface 0.29 eV (31%) too low and the 3 recombinations 0.28 eV (22%) too high. In rev-vdW-DF2, 29 differences between them of over 0.2 eV (0.87 on average) were 58% off, and 86% had the right sign. So rev-vdW-DF2 missed our pass mark (0.2 eV and 25%, with differences under 50% off and 85% right in sign). RPBE met it. Trends between faces are barely tested. No measured case had a halogen, a precursor or a large ligand, or was on Mo or a silicide.", "Against 9 binding energies of H, O and small molecules on Ru, Rh and Ir, derived from measurements, the mean absolute error was 0.33 eV (29% of the mean size) in rev-vdW-DF2, 0.49 (43%) in r²SCAN+rVV10, 0.33 (29%) in optB88-vdW and 0.29 (25%) in RPBE. In rev-vdW-DF2, all of them were too strong. RPBE's error is mostly that of NH₃ and two alkanes, which it binds too weakly or not at all. In rev-vdW-DF2, 7 differences between them of over 0.2 eV (0.61 on average) were 25% off, and 100% had the right sign. So rev-vdW-DF2 missed our pass mark (0.2 eV and 25%, with differences under 50% off and 85% right in sign). Trends between faces are barely tested. No measured case had a halogen, a precursor or a large ligand, or was on Mo or a compound."], "this_network": {"fragments": 97, "steps": {"with a saddle": 154, "with no saddle on their lowest proposed path": 3, "with an estimated top": 5}, "layers": 11}, "how_steps_are_given": "Each functional's list is the reaction energy and the barrier (electronic, in eV), and log10 of the rate constant per second at 200, 300 and 400 °C. All are for the bare face, and count from reactants that lie apart, so crowding changes them. A rate is the constant times each reactant's coverage, and a landing's is for one site at its dose's pressure. The bonds and the prefactor are rev-vdW-DF2's, and the prefactor goes with the electronic barrier at 300 °C. The lists of fastest steps rank only scissions, chosen transfers and desorption, and not additions or most other reverse steps, which may be faster.", "cycle": {"simulation": "rev-vdW-DF2's at 75 °C", "outcome": "self-limited growth", "its last cycle's balance for each Ru atom, to two figures, without traces but with side reactions, which an endless supply of gas can make huge": "Ru(chd)(CO)3(g) + 8.1 CH3OH(g) + 5.5 O2(g) → Ru(s) + C6H6(g) + 11 CO2(g) + 0.079 CO(g) + 17 H2(g)", "doubt": "For its gases to leave at 75 °C, the model's crowding has to weaken their binding: C6H6's by at least 1.2 eV. On a real face they may stay, or react in another way.", "route": "One closed route along that cycle's net flows, for one unit of Ru. Others run beside it, so its net reaction needn't be the balance. On balance this route takes up no CH3OH.", "net": {"reaction": "Ru(chd)(CO)3(g) + 3/2 O2(g) → Ru(s) + C6H6(g) + 3 CO2(g) + H2(g)", "electronic energy, and free energy at 200, 300 and 400 °C with each gas at 1 bar, in eV": {"rev-vdW-DF2": [-6.98, -8.48, -8.76, -9.03], "r²SCAN+rVV10": [-6.8, -8.3, -8.58, -8.85], "optB88-vdW": [-6.96, -8.46, -8.74, -9.01], "RPBE": [-7.02, -8.52, -8.8, -9.07]}, "agreement": "The functionals agree on the sign at 300 °C, where they differ by up to 0.22 eV, or 3% of its mean size.", "by_other_methods": {"about": "Enthalpy at 298 K, partly from measurement. The gases and the solid's free atoms are in each method, in Gaussians, with rev-vdW-DF2's vibrations. The atoms condense by their elements' measured enthalpies of sublimation (CRC Handbook, 2000), and a compound forms from its elements in rev-vdW-DF2. It has no spin–orbit coupling, whose lowering of a heavy atom would put deposition further downhill. No rate or simulation uses it. Against the tabulated enthalpies of 12 reductions of gaseous halides and oxides by H₂, the mean absolute error was 0.46 eV (20% of the mean size) in ωB97M-V, 0.55 (23%) in ωB97M(2) and 0.35 (15%) in CCSD(T). So ωB97M-V missed our pass mark (0.5 eV and 15%). On the 26 reactions by which the slabs' methods were checked, the mean absolute error was 0.72 eV (21% of the mean size) in ωB97M-V, 0.85 (25%) in ωB97M(2) and 0.32 (9.4%) in CCSD(T). On the 3 that burn ligands, the mean absolute error was 1.68 eV (2.7% of the mean size) in ωB97M-V, 1.68 (2.7%) in ωB97M(2) and 0.32 (2.1%) in CCSD(T) (on the 1 that gave a value). No scored case had Rh or Ir.", "enthalpy_at_25_°C_eV": {"CCSD(T)": -7.06, "ωB97M-V": -7.63, "ωB97M(2)": -6.71}}}, "doses": [{"dose": "Ru(chd)(CO)3", "sum": "Ru(chd)(CO)3(g) → Ru(s) + C6H6(g) + H2(g) + 3 CO*", "steps": [{"step": "Ru(chd)(CO)3(g) → Ru(chd)(CO)3*", "rev-vdW-DF2": [-3.74, 0.0, 3.7, 3.7, 3.6], "r²SCAN+rVV10": [-4.39, 0.0, 3.7, 3.7, 3.6], "optB88-vdW": [-3.45, 0.0, 3.7, 3.7, 3.6], "RPBE": [0.0, 3.7, 3.7, 3.6]}, {"step": "Ru(chd)(CO)3* → Ru(cyclo[CH2CHCHCHCHCH])(CO)3* + H*", "rev-vdW-DF2": [-0.33, 0.54, 10.2, 10.9, 11.4], "r²SCAN+rVV10": [-0.39, 0.52, 10.5, 11.1, 11.6], "optB88-vdW": [-0.27, 0.59, 9.7, 10.5, 11.0], "RPBE": [0.07, 0.92, 6.2, 7.6, 8.6], "bonds_at_the_saddle": "C–H 1.42 Å", "log10_prefactor": 15.7}, {"step": "Ru(cyclo[CH2CHCHCHCHCH])(CO)3* → Ru(CO)3* + cyclo[CH2CHCHCHCHCH]*", "rev-vdW-DF2": [-1.02, 0.12, 12.1, 12.3, 12.5], "r²SCAN+rVV10": [-1.06, 0.16, 11.7, 12.0, 12.2], "optB88-vdW": [-1.04, 0.0, 13.0, 13.1, 13.1], "RPBE": [-1.02, 0.01, 13.0, 13.1, 13.1], "bonds_at_the_saddle": "Ru–C 2.49 Å", "log10_prefactor": 13.4}, {"step": "cyclo[CH2CHCHCHCHCH]* → C6H6* + H*", "rev-vdW-DF2": [-0.62, 0.47, 9.4, 10.1, 10.6], "r²SCAN+rVV10": [-0.7, 0.51, 9.0, 9.8, 10.3], "optB88-vdW": [-0.53, 0.53, 8.7, 9.5, 10.1], "RPBE": [-0.48, 0.55, 8.5, 9.4, 10.0], "bonds_at_the_saddle": "C–H 1.60 Å", "log10_prefactor": 14.2}, {"step": "C6H6* → C6H6(g)", "rev-vdW-DF2": [2.45, 2.45, -9.6, -5.1, -1.9], "r²SCAN+rVV10": [2.83, 2.83, -13.7, -8.5, -4.8], "optB88-vdW": [2.2, 2.2, -7.0, -2.9, -0.1], "RPBE": [0.64, 0.64, 9.6, 10.8, 11.6], "log10_prefactor": 16.4}, {"step": "Ru(CO)3* → Ru(CO)2* + CO*", "note": "Its top isn't a converged saddle, but is held where a learned potential's was.", "rev-vdW-DF2": [-0.11, 0.21, 11.0, 11.3, 11.6], "r²SCAN+rVV10": [-0.18, 0.24, 10.7, 11.1, 11.4], "optB88-vdW": [-0.08, 0.23, 10.8, 11.2, 11.5], "RPBE": [-0.05, 0.26, 10.4, 10.9, 11.2], "log10_prefactor": 13.2}, {"step": "Ru(CO)2* → Ru(CO)* + CO*", "rev-vdW-DF2": [0.18, 0.41, 9.1, 9.9, 10.5], "r²SCAN+rVV10": [0.25, 0.51, 8.0, 9.0, 9.7], "optB88-vdW": [0.07, 0.33, 10.0, 10.6, 11.1], "RPBE": [-0.23, 0.13, 12.1, 12.4, 12.6], "bonds_at_the_saddle": "Ru–O 3.27 Å", "log10_prefactor": 13.5}, {"step": "Ru(CO)* → Ru* + CO*", "rev-vdW-DF2": [-0.19, 0.27, 10.0, 10.5, 10.9], "r²SCAN+rVV10": [-0.21, 0.27, 9.9, 10.5, 10.8], "optB88-vdW": [-0.22, 0.26, 10.1, 10.5, 10.9], "RPBE": [-0.22, 0.31, 9.6, 10.2, 10.6], "bonds_at_the_saddle": "Ru–C 2.84 Å", "log10_prefactor": 12.9}, {"step": "2 H* → H2*, with no saddle by assumption", "note": "Many starts of H2* fell apart as they relaxed on the learned potential PET-MAD, so the simulation lets it split and rejoin with no saddle, beside any path that has one. DFT didn't test that.", "reaction_energy_eV": {"rev-vdW-DF2": 0.71, "r²SCAN+rVV10": 0.77, "optB88-vdW": 0.67, "RPBE": 0.66}}, {"step": "H2* → H2(g)", "rev-vdW-DF2": [0.52, 0.52, 9.1, 9.9, 10.5], "r²SCAN+rVV10": [0.69, 0.69, 7.3, 8.5, 9.3], "optB88-vdW": [0.44, 0.44, 9.9, 10.6, 11.1], "RPBE": [0.28, 0.28, 11.6, 12.0, 12.3], "log10_prefactor": 14.5}, {"step": "Ru* → Ru(s)", "reaction_energy_eV": {"rev-vdW-DF2": -1.34, "r²SCAN+rVV10": -1.37, "optB88-vdW": -1.26, "RPBE": -1.24}}]}, {"dose": "O2", "sum": "3/2 O2(g) + 3 CO* → 3 CO2(g)", "steps": [{"step": "O2(g) → O2*", "times": "3/2", "rev-vdW-DF2": [-1.0, 0.0, 5.2, 5.1, 5.1], "r²SCAN+rVV10": [-0.82, 0.0, 5.2, 5.1, 5.1], "optB88-vdW": [-1.02, 0.0, 5.2, 5.1, 5.1], "RPBE": [-0.36, 0.0, 5.2, 5.0, 4.7]}, {"step": "O2* → 2 O*, with no saddle by assumption", "times": "3/2", "note": "Many starts of O2* fell apart as they relaxed on the learned potential PET-MAD, so the simulation lets it split and rejoin with no saddle, beside any path that has one. DFT didn't test that.", "reaction_energy_eV": {"rev-vdW-DF2": -5.12, "r²SCAN+rVV10": -5.59, "optB88-vdW": -5.11, "RPBE": -4.73}}, {"step": "CO* + O* → CO2*", "times": "3", "rev-vdW-DF2": [1.39, 1.67, -4.9, -1.8, 0.4], "r²SCAN+rVV10": [1.45, 1.85, -6.7, -0.9], "optB88-vdW": [1.46, 1.68, -5.0, -1.9, 0.3], "RPBE": [1.5, 1.68, -4.9, -1.8, 0.3], "bonds_at_the_saddle": "O–C 1.69 Å", "log10_prefactor": 12.9}, {"step": "CO2* → CO2(g)", "times": "3", "rev-vdW-DF2": [0.5, 0.5, 10.9, 11.8, 12.4], "r²SCAN+rVV10": [0.74, 0.74, 8.3, 9.7, 10.6], "optB88-vdW": [0.45, 0.45, 11.4, 12.2, 12.8], "RPBE": [-0.37, 0.0, 13.0, 13.1, 13.1], "log10_prefactor": 16.2}]}]}, "competing_reactions": {"fastest_steps_of_each_reactant_and_ligand": {"Ru(chd)(CO)3*": [{"step": "Ru(chd)(CO)3* → Ru(chd)(CO)2* + CO*", "rev-vdW-DF2": [-0.52, 0.2, 11.0, 11.4, 11.7], "r²SCAN+rVV10": [-0.49, 0.23, 10.7, 11.2, 11.5], "optB88-vdW": [-0.64, 0.11, 12.0, 12.2, 12.4], "RPBE": [-0.77, 0.14, 11.6, 11.9, 12.1], "bonds_at_the_saddle": "Ru–C 2.72 Å", "log10_prefactor": 13.2}, {"step": "Ru(chd)(CO)3* → Ru(cyclo[CH2CHCHCHCHCH])(CO)3* + H*", "values": "as above"}, {"step": "Ru(chd)(CO)3* + O* → Ru(chd)(CO)2* + CO2*", "note": "Its top isn't a converged saddle, but is held where a learned potential's was.", "rev-vdW-DF2": [0.87, 1.57], "r²SCAN+rVV10": [0.96, 1.76, -3.7, -0.5, 1.8], "optB88-vdW": [0.82, 1.44, -0.3, 2.4, 4.3], "RPBE": [0.73, 1.53, 1.6, 3.6], "log10_prefactor": 15.0}, {"step": "Ru(chd)(CO)3* → Ru(chd)(CO)3(g)", "rev-vdW-DF2": [3.74, 3.74, -19.1, -12.2, -7.3], "r²SCAN+rVV10": [4.39, 4.39, -26.0, -17.9, -12.2], "optB88-vdW": [3.45, 3.45, -16.0, -9.6, -5.2], "RPBE": [8.0, 10.2, 11.7], "log10_prefactor": 20.7}], "O2*": [{"step": "O2* → 2 O*", "note": "Its lowest proposed path had no saddle. Any further barrier is the height of a pose on that path over the lowest one.", "rev-vdW-DF2": [-5.12, 0.0, 13.0, 13.1, 13.1], "r²SCAN+rVV10": [-5.59, 0.0, 13.0, 13.1, 13.1], "optB88-vdW": [-5.11, 0.0, 13.0, 13.1, 13.1], "RPBE": [-4.73, 0.0, 13.0, 13.1, 13.1], "log10_prefactor": 13.1}, {"step": "O2* → O2(g)", "rev-vdW-DF2": [1.0, 1.0, 5.8, 7.5, 8.7], "r²SCAN+rVV10": [0.82, 0.82, 7.7, 9.1, 10.1], "optB88-vdW": [1.02, 1.02, 5.5, 7.3, 8.5], "RPBE": [0.36, 0.36, 12.6, 13.1, 13.1], "log10_prefactor": 16.3}], "CH3OH*": [{"step": "CH3OH* → CH3OH(g)", "rev-vdW-DF2": [0.76, 0.76, 8.6, 9.8, 10.7], "r²SCAN+rVV10": [0.92, 0.92, 6.9, 8.5, 9.5], "optB88-vdW": [0.78, 0.78, 8.4, 9.6, 10.5], "RPBE": [0.12, 0.12, 13.0, 13.1, 13.1], "log10_prefactor": 16.5}, {"step": "CH3OH* → CH3O* + H*", "rev-vdW-DF2": [-0.69, 0.74, 7.1, 8.1, 8.8], "r²SCAN+rVV10": [-0.77, 0.8, 6.4, 7.5, 8.3], "optB88-vdW": [-0.65, 0.78, 6.6, 7.7, 8.5], "RPBE": [-0.46, 0.84, 6.0, 7.2, 8.0], "bonds_at_the_saddle": "O–H 1.43 Å", "log10_prefactor": 14.6}, {"step": "CH3OH* → CH2OH* + H*", "rev-vdW-DF2": [-0.25, 0.66, 6.6, 7.5, 8.2], "r²SCAN+rVV10": [-0.35, 0.64, 6.7, 7.6, 8.3], "optB88-vdW": [-0.1, 0.77, 5.3, 6.5, 7.3], "RPBE": [0.07, 0.88, 4.2, 5.5, 6.5], "bonds_at_the_saddle": "C–H 1.50 Å", "log10_prefactor": 13.3}], "chd*": [{"step": "chd* → cyclo[CH2CHCHCHCHCH]* + H*", "rev-vdW-DF2": [-0.78, 0.02, 13.0, 13.1, 13.1], "r²SCAN+rVV10": [-0.83, 0.02, 13.0, 13.1, 13.1], "optB88-vdW": [-0.72, 0.09, 13.0, 13.1, 13.1], "RPBE": [-0.64, 0.1, 12.9, 12.9, 13.0], "bonds_at_the_saddle": "C–H 1.39 Å", "log10_prefactor": 13.2}, {"step": "chd* → chd(g)", "rev-vdW-DF2": [2.48, 2.48, -8.4, -3.8, -0.6], "r²SCAN+rVV10": [2.89, 2.89, -12.8, -7.4, -3.7], "optB88-vdW": [2.29, 2.29, -6.4, -2.1, 0.8], "RPBE": [0.72, 0.72, 10.3, 11.7, 12.6], "log10_prefactor": 18.0}], "CO*": [{"step": "CO* → CO(g)", "rev-vdW-DF2": [2.03, 2.03, -5.3, 0.8], "r²SCAN+rVV10": [2.22, 2.22, -7.3, -3.4, -0.6], "optB88-vdW": [1.99, 1.99, -4.8, -1.3, 1.1], "RPBE": [1.65, 1.65, 3.7], "log10_prefactor": 16.2}, {"step": "CO* → C* + O*", "rev-vdW-DF2": [-0.25, 2.03, -8.7, -5.1, -2.5], "r²SCAN+rVV10": [-0.44, 2.07, -9.1, -5.4, -2.8], "optB88-vdW": [-0.18, 2.13, -9.8, -5.9, -3.2], "RPBE": [0.21, 2.42, -12.9, -8.5, -5.4], "bonds_at_the_saddle": "C–O 1.77 Å", "log10_prefactor": 12.8}]}, "the_precursor_alone": {"about": "One dose and purge of the precursor on the clean face at 400 °C, in rev-vdW-DF2's simulation.", "gases_given_off_less_taken_up_per_nm2": {"CO(g)": 370000, "H2(g)": 120000, "Ru(chd)(CO)3(g)": -120000, "C6H6(g)": 120000, "chd(g)": 2.4}, "left_on_each_nm2": {"CCHC*": 0.75, "C2*": 0.13}, "one_of_its_routes": "Ru(chd)(CO)3(g) → Ru(s) + C6H6(g) + 3 CO(g) + H2(g)", "steps": [{"step": "Ru(chd)(CO)3(g) → Ru(chd)(CO)3*", "values": "as above"}, {"step": "Ru(chd)(CO)3* → Ru(cyclo[CH2CHCHCHCHCH])(CO)3* + H*", "values": "as above"}, {"step": "Ru(cyclo[CH2CHCHCHCHCH])(CO)3* → Ru(CO)3* + cyclo[CH2CHCHCHCHCH]*", "values": "as above"}, {"step": "cyclo[CH2CHCHCHCHCH]* → C6H6* + H*", "values": "as above"}, {"step": "C6H6* → C6H6(g)", "values": "as above"}, {"step": "Ru(CO)3* → Ru(CO)2* + CO*", "values": "as above"}, {"step": "Ru(CO)2* → Ru(CO)* + CO*", "values": "as above"}, {"step": "Ru(CO)* → Ru* + CO*", "values": "as above"}, {"step": "CO* → CO(g)", "times": "3", "values": "as above"}, {"step": "2 H* → H2*", "rev-vdW-DF2": [0.71, 0.75, 5.9, 7.5, 8.5], "r²SCAN+rVV10": [0.77, 0.79, 5.4, 7.0, 8.2], "optB88-vdW": [0.67, 0.72, 6.4, 7.9, 8.9], "RPBE": [0.66, 0.7, 6.5, 7.9, 9.0], "bonds_at_the_saddle": "H–H 1.18 Å", "log10_prefactor": 14.1}, {"step": "H2* → H2(g)", "values": "as above"}, {"step": "Ru* → Ru(s)", "values": "as above"}]}, "by_thermodynamics": {"about": "Each reactant's most favourable overall reaction by itself or with the film, whatever its rate, among the calculated solids and this network's gases, by rev-vdW-DF2's free energy at 300 °C.", "Ru(chd)(CO)3": {"reaction": "Ru(chd)(CO)3(g) → Ru(s) + 11/2 C(s) + 3/2 CO2(g) + 2 CH4(g)", "electronic energy, and free energy at 200, 300 and 400 °C with each gas at 1 bar, in eV": {"rev-vdW-DF2": [-3.62, -4.99, -5.26, -5.51], "r²SCAN+rVV10": [-3.72, -5.1, -5.36, -5.61], "optB88-vdW": [-3.59, -4.96, -5.23, -5.48], "RPBE": [-2.92, -4.29, -4.55, -4.81]}, "agreement": "The functionals agree on the sign at 300 °C, where they differ by up to 0.81 eV, or 16% of its mean size."}, "O2": {"reaction": "Ru(s) + O2(g) → RuO2(s)", "electronic energy, and free energy at 200, 300 and 400 °C with each gas at 1 bar, in eV": {"rev-vdW-DF2": [-3.52, -2.56, -2.37, -2.18], "r²SCAN+rVV10": [-3.73, -2.77, -2.58, -2.4], "optB88-vdW": [-3.79, -2.83, -2.64, -2.45], "RPBE": [-2.5, -1.54, -1.35, -1.16]}, "agreement": "The functionals agree on the sign at 300 °C, where they differ by up to 1.29 eV, or 58% of its mean size."}, "CH3OH": {"reaction": "CH3OH(g) → 1/4 CO2(g) + 3/4 CH4(g) + 1/2 H2O(g)", "electronic energy, and free energy at 200, 300 and 400 °C with each gas at 1 bar, in eV": {"rev-vdW-DF2": [-0.68, -0.99, -1.04, -1.09], "r²SCAN+rVV10": [-0.7, -1.01, -1.06, -1.11], "optB88-vdW": [-0.68, -0.99, -1.04, -1.1], "RPBE": [-0.78, -1.09, -1.15]}}}, "decomposition_in_the_gas": {"method": "Single points in Gaussian bases in our DFT code, on PBE0-D3(BJ) structures, for the single steps that a search with the learned potential OrbMol-v2 found likeliest. Saddles have transition-state theory's rates, and bonds that break without one a ceiling, from rejoining at every collision. The rates are for 10 Pa of the vapour in 100 Pa of N2, and are forward ones alone, so less is lost where the products rejoin. Surfaces, chains and routes of several steps aren't counted, and can be far faster. Against 5 measured rates of silanes' and aluminium alkyls' eliminations at high pressure, the rates were off by a mean factor of 18.1 in ωB97M-V, 19.8 in PBE0-D3(BJ) and 86.0 in r²SCAN-D4. As free-energy barriers, in ωB97M-V, 8 differences between them of over 0.2 eV (0.68 on average) were 29% off, and 100% had the right sign. So ωB97M-V missed our pass mark (tenfold, with differences under 50% off and 85% right in sign). No transition metal's rate was checked, nor the slowing at low pressure. These rates aren't in the simulation.", "Ru(chd)(CO)3": {"fastest_at_400_°C": "Ru(chd)(CO)3 → Ru(chd)(CO)2 + CO", "doubts": ["A cyclic diene can pass its hydrogens to the metal and on to another ligand, or lose them as H2, in several steps, which the total lacks."], "log10 of a ceiling on the calculated channels' forward rate per second at 200, 300 and 400 °C": {"ωB97M-V": [0.9, 4.0, 5.7], "PBE0-D3(BJ)": [-1.1, 2.3, 4.6], "r²SCAN-D4": [-1.6, 1.9, 4.3], "ωB97M(2)": [-0.6, 2.7, 4.9], "CCSD(T)": [0.6, 3.7, 5.6]}}, "O2": {"fastest_at_400_°C": "O2 → 2 O", "log10 of a ceiling on the calculated channels' forward rate per second at 200, 300 and 400 °C": {"ωB97M-V": [-48.3, -38.7, -32.0], "PBE0-D3(BJ)": [-49.1, -39.4, -32.5], "r²SCAN-D4": [-51.4, -41.2, -34.1], "ωB97M(2)": [-47.9, -38.4, -31.7], "CCSD(T)": [-45.8, -36.6, -30.2]}}, "CH3OH": {"fastest_at_400_°C": "CH3OH → CH3 + OH", "log10 of a ceiling on the calculated channels' forward rate per second at 200, 300 and 400 °C": {"ωB97M-V": [-27.2, -20.1, -15.0], "PBE0-D3(BJ)": [-26.3, -19.3, -14.4], "r²SCAN-D4": [-24.5, -17.9, -13.2], "ωB97M(2)": [-27.5, -20.3, -15.2], "CCSD(T)": [-26.8, -19.7, -14.8]}}}}, "simulated_growth": {"about": "Simulated every 25 °C. Growth is the metal's atoms a nm² in the last cycle, and counts from 0.15. It's unlimited, as in chemical vapour deposition, if it's over 30 or if a dose of the precursor by itself still deposits over a quarter as much after 200 to 1,900 s of it, on the shared steps, which lack any traps or routes that this cycle's add. That deposit may then still be changing, by tenfold or more. What one reactant deposits otherwise is named at about that share, and etching is a net loss of the metal. Such rates assume an endless supply of gas. Self-limited growth needn't be saturated, since the cycle may clear the residues that stop a reactant by itself. A window is where growth is self-limited, the metal's share of the deposit is within 9 at.% of the film's, the precursor doesn't go on depositing with its residues, and no foreign solid is named. One is named only if it's favoured at the end of every dose (in unlimited growth, of the precursor's), among the elements and the incomplete set of compounds, nearly all binary, that were calculated. The face also has to hold over one atom a nm² of each of its foreign elements, even if only in whole ligands, so a solid may be favoured within a window too. Of several, the one that gains most for each of its atoms is named, though another may be more stable. All four functionals put every checked deposition from a halide, a carbonyl or RuO4 too far uphill, by about half of its enthalpy's mean size, so a lack of growth, or etching, may be false even where they agree.", "doubt": "The precursor's carbon has no sink in the model's main runs, so any that stays shuts the face, and limits the growth by assumption. A lack of deposition by the precursor alone, or a window's upper end, is therefore no sign that it's stable. In the other limit, if its carbon can also become graphite with no barrier, which may be too easy, the precursor alone first goes on depositing at 100 °C in rev-vdW-DF2. Only bare C atoms and chains become graphite, so any other fragments can jam the face, and delay that by over 100 K. RuO2 leaves as fast as its vapour pressure in the model allows at 500 °C in RPBE. That rate is an upper bound, and the pressure can be several powers of ten off, so any etching, onset or end of growth there is unsure. Whether rev-vdW-DF2 has a window rests on which adsorbates are assumed to crowd each other.", "rev-vdW-DF2": {"outcomes": {"50 to 75 °C": "self-limited growth", "100 to 525 °C": "unlimited growth, with solid C favoured", "550 to 625 °C": "unlimited growth, with solid C favoured; the precursor by itself deposits more if its residues can form RuC (which is unstable to its elements at 300 °C, and so stands for an impure film)", "650 °C": "unlimited growth, with solid C favoured"}, "°C": [100, 200, 250, 300, 350, 400], "Ru in a cycle": [1.9, 43, 960, 11000, 66000, 130000, 120000], "Ru from the precursor alone, with no sink for its carbon": [0.81, 42, 960, 100000], "Ru from the precursor alone, if its residues can form solids, and its carbon graphite, with no barrier": [0.81, 42, 960, 11000, 76000, 130000, 120000], "C left in broken ligands by its first dose": [0, 0, 0, 0.075, 0.91, 4.7, 11]}, "r²SCAN+rVV10": {"outcomes": {"50 to 75 °C": "self-limited growth, with solid RuO2 favoured", "100 to 575 °C": "unlimited growth, with solid C favoured", "600 to 650 °C": "unlimited growth, with solid C favoured; the precursor by itself deposits more if its residues can form RuC (which is unstable to its elements at 300 °C, and so stands for an impure film)"}, "°C": [100, 200, 250, 300, 350, 400], "Ru in a cycle": [0.68, 7.0, 190, 2800, 24000, 100000, 120000], "Ru from the precursor alone, with no sink for its carbon": [0.19, 6.9, 190, 2700, 5500, 12000, 57000], "Ru from the precursor alone, if its residues can form solids, and its carbon graphite, with no barrier": [0.19, 6.9, 190, 2800, 25000, 120000, 120000], "still_changing_in_the_last_cycle": "50 °C", "C left in broken ligands by its first dose": [0, 0, 0, 0.014, 0.17, 1.1, 3.9]}, "optB88-vdW": {"outcomes": {"50 °C": "self-limited growth, with solid RuO2 favoured", "75 °C": "self-limited growth", "100 to 550 °C": "unlimited growth, with solid C favoured", "575 to 600 °C": "unlimited growth, with solid C favoured; the precursor by itself deposits more if its residues can form RuC (which is unstable to its elements at 300 °C, and so stands for an impure film)", "625 to 650 °C": "unlimited growth, with solid C favoured"}, "°C": [100, 200, 250, 300, 350, 400], "Ru in a cycle": [4.2, 100, 1900, 18000, 80000, 130000, 120000], "Ru from the precursor alone, with no sink for its carbon": [2.4, 100, 1900, 18000], "Ru from the precursor alone, if its residues can form solids, and its carbon graphite, with no barrier": [2.4, 100, 1900, 19000, 89000, 130000, 120000], "C left in broken ligands by its first dose": [0, 0, 0, 6.3]}, "RPBE": {"°C": [100, 200, 250, 300, 350, 400], "Ru in a cycle": [0, 0, 900, 2900, 7800, 16000], "Ru from the precursor alone, with no sink for its carbon": [900, 2700, 450, 110], "Ru from the precursor alone, if its residues can form solids, and its carbon graphite, with no barrier": [900, 2900, 7600, 12000], "C left in broken ligands by its first dose": [0, 0, 0, 0, 0.017, 0.49], "at_150_°C_where_the_cycles_give_no_growth": {"most_limiting_step": "Ru(cyclo[CH2CHCHCHCHCH])* → Ru* + cyclo[CH2CHCHCHCHCH]*, in the dose and purge of CH3OH. Its barrier on the bare face is 0.95 eV. Made ten times faster both ways, it raises the growth a few cycles later from 3.9e-06 to 1.7e-05, the most of 5 tried that pile up no residue. Over the last 20 of 200 more cycles the mean growth is 1.7e-05 with that haste, and 3.9e-06 without. It makes a bare adatom, which real growth may not need."}}, "rev-vdW-DF2, if every adsorbate crowds every other": {"50 to 375 °C": "no growth of Ru, with solid RuO2 favoured", "400 to 525 °C": "unlimited growth, with solid C favoured", "550 °C": "etching", "575 to 600 °C": "etching; the precursor by itself deposits more if its residues can form RuC (which is unstable to its elements at 300 °C, and so stands for an impure film)", "625 to 650 °C": "etching"}}, "one_simulated_cycle": {"about": "Cycle 28 of rev-vdW-DF2's simulation at 75 °C, on each nm². Only the largest amounts are given.", "doses": [{"dose": "Ru(chd)(CO)3", "gases_given_off_less_taken_up": {"H2(g)": 1.8, "Ru(chd)(CO)3(g)": -1.5, "C6H6(g)": 1.5, "CO2(g)": 0.86, "CO(g)": 0.12}, "left_after_its_purge": {"CO*": 12, "O*": 11, "H*": 4.3}}, {"dose": "O2", "gases_given_off_less_taken_up": {"CO2(g)": 12, "O2(g)": -8.2, "H2(g)": 0.19}, "left_after_its_purge": {"O*": 16, "H*": 3.9}}, {"dose": "CH3OH", "gases_given_off_less_taken_up": {"H2(g)": 24, "CH3OH(g)": -12, "CO2(g)": 3.9}, "left_after_its_purge": {"O*": 12, "CO*": 8.1, "H*": 4.9}}]}, "simulated_window_up_to_400_°C": {"rev-vdW-DF2": "50 to 75 °C", "r²SCAN+rVV10": "none", "optB88-vdW": "75 °C", "RPBE": "none", "agreement": "The functionals disagree on whether there is one.", "rev-vdW-DF2, if every adsorbate crowds every other": "none", "what the precursor's own deposition leaves of each window if its carbon can also become graphite with no barrier": {"rev-vdW-DF2": "50 to 75 °C", "optB88-vdW": "75 °C"}, "solids_within_a_cycle": "At 75 °C rev-vdW-DF2 favours solid RuO2 after O2, by 0.86 eV an atom. The model keeps such atoms on top, for another dose to remove, so a real film may be less pure, or that solid.", "self-limited growth, without the window's other conditions": {"rev-vdW-DF2": "50 to 75 °C", "r²SCAN+rVV10": "50 to 75 °C", "optB88-vdW": "50 to 75 °C", "RPBE": "none"}}}